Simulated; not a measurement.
{"series": "cyclo[C(CCH2)CHCHCHCH]* → cyclo[C(CCH2)CCHCHCH]* + H*, on the clean faces of conductors", "what_changes": "the face", "about": "These values are gathered from the members' own records, and the series may have further members that aren't given here. A pair of members is compared in the methods that have both. The methods disagree on it if two put it in opposite orders, each by more than any stated margin, and it's otherwise too close to tell if one is within that margin. Signs are counted likewise. A percentage is null where the mean size is within the margin. Agreement between methods doesn't show that they're right.", "quantities": [{"quantity": "the reaction's energy, in eV", "methods_and_checks": ["Plane-wave PAW DFT. rev-vdW-DF2 made the structures and vibrations, from starts that learned potentials proposed, and r²SCAN+rVV10, optB88-vdW and RPBE are single points on those structures. optB88-vdW is close kin to rev-vdW-DF2, so their agreement shows little, and RPBE has no dispersion, so it binds large fragments too weakly. A star marks what is adsorbed. Each fragment is alone in its cell on a clean face, where a film that grows is crowded and rough. Energies are electronic, with no zero-point energy unless they say so. Against 9 binding energies of H, O and small molecules on Ru, Rh and Ir, derived from measurements, the mean absolute error was 0.33 eV (29% of the mean size) in rev-vdW-DF2, 0.49 (43%) in r²SCAN+rVV10, 0.33 (29%) in optB88-vdW and 0.29 (25%) in RPBE. In rev-vdW-DF2, all of them were too strong. RPBE's error is mostly that of NH₃ and two alkanes, which it binds too weakly or not at all. In rev-vdW-DF2, 7 differences between them of over 0.2 eV (0.61 on average) were 25% off, and 100% had the right sign. So rev-vdW-DF2 missed our pass mark (0.2 eV and 25%, with differences under 50% off and 85% right in sign). Trends between faces are barely tested. No measured case had a halogen, a precursor or a large ligand, or was on Mo or a compound."], "members": [{"member": "CoSi₂(110)", "rev-vdW-DF2": -0.05, "r²SCAN+rVV10": -0.12, "optB88-vdW": -0.09, "RPBE": -0.2}, {"member": "CsCl-type RuSi(110)", "rev-vdW-DF2": -0.07, "r²SCAN+rVV10": -0.1, "optB88-vdW": -0.15, "RPBE": -0.15}], "agreement": {"margin": 0.05, "all methods but RPBE": {"on_each_member's_sign": {"agree": 1, "disagree": 0, "too_close_to_tell": 1}, "on_each_pair's_order": {"agree": 0, "disagree": 0, "too_close_to_tell": 1}}, "all methods": {"on_each_member's_sign": {"agree": 1, "disagree": 0, "too_close_to_tell": 1}, "on_each_pair's_order": {"agree": 0, "disagree": 0, "too_close_to_tell": 1}}, "r²SCAN+rVV10 against rev-vdW-DF2": {"on_each_member's_sign": {"agree": 1, "disagree": 0, "too_close_to_tell": 1}, "on_each_pair's_order": {"agree": 0, "disagree": 0, "too_close_to_tell": 1}, "mean_difference": -0.05, "mean_absolute_difference_as_percent_of_the_mean_size": 83.3, "mean_absolute_difference_in_changes_between_members_as_percent_of_their_mean_size": null}, "optB88-vdW against rev-vdW-DF2": {"on_each_member's_sign": {"agree": 1, "disagree": 0, "too_close_to_tell": 1}, "on_each_pair's_order": {"agree": 0, "disagree": 0, "too_close_to_tell": 1}, "mean_difference": -0.06, "mean_absolute_difference_as_percent_of_the_mean_size": 100.0, "mean_absolute_difference_in_changes_between_members_as_percent_of_their_mean_size": null}, "RPBE against rev-vdW-DF2": {"on_each_member's_sign": {"agree": 1, "disagree": 0, "too_close_to_tell": 1}, "on_each_pair's_order": {"agree": 0, "disagree": 0, "too_close_to_tell": 1}, "mean_difference": -0.115, "mean_absolute_difference_as_percent_of_the_mean_size": 191.7, "mean_absolute_difference_in_changes_between_members_as_percent_of_their_mean_size": null}}}, {"quantity": "the barrier, as the rise from the reactants to the highest of them, the top and the products, in eV", "methods_and_checks": ["Plane-wave PAW DFT. rev-vdW-DF2 made the structures and vibrations, from starts that learned potentials proposed, and r²SCAN+rVV10, optB88-vdW and RPBE are single points on those structures. optB88-vdW is close kin to rev-vdW-DF2, so their agreement shows little, and RPBE has no dispersion, so it binds large fragments too weakly. A star marks what is adsorbed. Each fragment is alone in its cell on a clean face, where a film that grows is crowded and rough. Energies are electronic, with no zero-point energy unless they say so. Against 15 barriers of small molecules on Ru, Rh, Ir and NiAl, derived from measurements (three are those of functionals that match molecular beams, one of them RPBE), the mean absolute error was 0.41 eV (46% of the mean size) in rev-vdW-DF2, 0.50 (55%) in r²SCAN+rVV10, 0.35 (39%) in optB88-vdW and 0.16 (18%) in RPBE. On average rev-vdW-DF2 put the 7 from the gas 0.56 eV (77%) too low, the 5 splittings on the surface 0.29 eV (31%) too low and the 3 recombinations 0.28 eV (22%) too high. In rev-vdW-DF2, 29 differences between them of over 0.2 eV (0.87 on average) were 58% off, and 86% had the right sign. So rev-vdW-DF2 missed our pass mark (0.2 eV and 25%, with differences under 50% off and 85% right in sign). RPBE met it. Trends between faces are barely tested. No measured case had a halogen, a precursor or a large ligand, or was on Mo or a silicide."], "members": [{"member": "CoSi₂(110)", "rev-vdW-DF2": 0.68, "r²SCAN+rVV10": 0.68, "optB88-vdW": 0.61, "RPBE": 0.48}, {"member": "CsCl-type RuSi(110)", "rev-vdW-DF2": 0.93, "r²SCAN+rVV10": 1.05, "optB88-vdW": 0.91, "RPBE": 0.79}], "agreement": {"margin": 0.05, "all methods but RPBE": {"on_each_member's_sign": {"agree": 2, "disagree": 0}, "on_each_pair's_order": {"agree": 1, "disagree": 0}}, "all methods": {"on_each_member's_sign": {"agree": 2, "disagree": 0}, "on_each_pair's_order": {"agree": 1, "disagree": 0}}, "r²SCAN+rVV10 against rev-vdW-DF2": {"on_each_member's_sign": {"agree": 2, "disagree": 0}, "on_each_pair's_order": {"agree": 1, "disagree": 0}, "mean_difference": 0.06, "mean_absolute_difference_as_percent_of_the_mean_size": 7.5, "mean_absolute_difference_in_changes_between_members_as_percent_of_their_mean_size": 48.0}, "optB88-vdW against rev-vdW-DF2": {"on_each_member's_sign": {"agree": 2, "disagree": 0}, "on_each_pair's_order": {"agree": 1, "disagree": 0}, "mean_difference": -0.045, "mean_absolute_difference_as_percent_of_the_mean_size": 5.6, "mean_absolute_difference_in_changes_between_members_as_percent_of_their_mean_size": 20.0}, "RPBE against rev-vdW-DF2": {"on_each_member's_sign": {"agree": 2, "disagree": 0}, "on_each_pair's_order": {"agree": 1, "disagree": 0}, "mean_difference": -0.17, "mean_absolute_difference_as_percent_of_the_mean_size": 21.1, "mean_absolute_difference_in_changes_between_members_as_percent_of_their_mean_size": 24.0}}}]}